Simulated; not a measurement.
{"property": "XPS core-level shifts at a defect", "host": "zinc-blende CdTe", "formula": "CdTe", "space_group": "F-43m", "defect": "a vacancy of Te", "symbol": "v_Te(+2)", "charge": 2, "series": ["Core-level shifts of the host's atoms around native defects in zinc-blende CdTe"], "method": "Every value is calculated by DFT, and not measured, in the plane-wave PAW program VASP 6.6.1. The cell has 216 sites, on a lattice from r²SCAN in our DFT code, with one mean-value k-point, a cutoff of 320 eV and the PAW files Cd and Te_GW. The start is the lowest state of this charge in an earlier search of many sites, shapes and spins, in r²SCAN and HSE06. Its relaxation is in the meta-GGA r²SCAN, as a closed shell. That state's bonds, charges and core levels are used to choose at most three atoms, within 5.5 Å of the defect. On that structure, r²SCAN, the screened hybrid HSE06 and the GGA PBEsol give each one's binding energy as the difference of two total energies (ΔSCF), without and with a whole core hole. Its electron leaves the cell, the valence electrons relax, and the atoms and the other core electrons are held. The hole has no spin, and there is no spin–orbit coupling. Such an energy holds a constant of the PAW file, so only its shift is given, from a reference in the same supercell. Our own code aligns each cell with the perfect one by its far atoms' core levels, and takes out the potential of a charged defect's images, as Kumagai and Oba's point charges (Phys. Rev. B 89, 195205) in the crystal's calculated static permittivity. Bader charges are from critic2, with the smooth valence density summed in the whole density's basins, so they can differ from all-electron ones. The warm-ups start from neutral atoms' density, which in a charged cell draws a harmless warning from VASP's mixer (BRMIX).", "definitions": "A positive shift is to a higher binding energy. It's that between two peaks of one sample, with one Fermi level, in the limit of few defects. A defect that moves the Fermi level also moves all the peaks together, which isn't counted. A charged defect's own potential is counted, with no screening by free carriers or by a nearby defect of the other sign. The initial-state part is from the Kohn–Sham core level in the ground state, and the screening part is the rest, which is negative where the electrons screen the hole better than at the reference. The final state is the one that an SCF with a closed shell reached, and there are no satellites, widths or intensities. Few atoms lie beside a dilute defect, so a shift doesn't show that its peak could be seen. A small v is a vacancy.", "lab_check": "This method missed its lab check, whose mark was a mean miss of 25%. On 36 shifts of a host's atom with one or two known bonds changed, r²SCAN's mean miss was 0.63 eV, or 56% of the measured shifts' mean size (59% in HSE06 and 52% in PBEsol). Of the 34 that were measured at 0.3 eV or more, it gave 33 the right sign and 1 almost no shift, but it gave the smaller shift of Si–H in silicon the wrong sign. All are lines of O, C, Si, Ge or As, so no metal's line was checked, and none was measured at a lone defect in a bulk crystal. They are of the same bond at a surface, at an interface or in a film, where its strain, screening and charge differ. Our shift was too large in 13 of the 14 where our defect was charged (mostly O–H), and too small in 15 of the 22 where it was neutral. On 6 shifts between two forms of a guest, mostly in heavily doped or implanted samples, r²SCAN's mean miss was 2.55 eV (89%), with every sign right. Most of that miss is from two shifts in SiO₂ between forms of opposite charge, which it made about 2.5 times too large.", "known_error": "In our tests in r²SCAN, a cell about twice as large moved 35 shifts at 16 charged defects by a mean 0.02 eV (1.5% of their mean size) and at most 0.08, and 12 shifts at 6 neutral ones by a mean 0.04 eV (6%) and at most 0.15, at a deep defect in silicon. A cutoff of 600 eV with harder PAW files for the light elements moved 20 shifts by a mean 0.01 eV (0.7%). Like atoms' core levels in the perfect cells differ by up to 0.04 eV, and mostly by under 0.01, so a shift of under 0.1 eV means little. Searching 61 defects again, with three times the random moves, found a lower state at 7 of their 183 stable charges (4%).", "lines": [{"line": "Cd 3d", "atom": "Cd2", "which": "the Cd whose bonds the defect changes most, or one of several such, which is on or near a site of its own, 3.6 Å from the nearest part of the defect", "neighbours_in_r²SCAN": "3 Te at 2.76 Å", "Bader_charge_in_r²SCAN_e": 0.57, "against": "the line of Cd in the perfect crystal", "shift_eV": {"r²SCAN": 0.95, "HSE06": 0.98, "PBEsol": 0.89}, "agreement_between_methods": "The three methods agree on the sign. They span 0.09 eV, or 10% of their mean size.", "parts_in_r²SCAN_eV": {"initial_state": 0.87, "screening": 0.08}, "alignment_and_images_included_in_r²SCAN_eV": 0.32, "reference_sites_in_r²SCAN": [{"neighbours": "4 Te at 2.84 Å", "Bader_charge_e": 0.6}]}, {"line": "Te 3d", "atom": "Te6", "which": "of the Te at and around the defect, the one with the largest initial-state shift, which is on or near a site of its own, 4.7 Å from the nearest part of the defect", "neighbours_in_r²SCAN": "4 Cd at 2.76 to 2.88 Å", "Bader_charge_in_r²SCAN_e": -0.58, "against": "the line of Te in the perfect crystal", "shift_eV": {"r²SCAN": 0.59, "HSE06": 0.6, "PBEsol": 0.55}, "agreement_between_methods": "The three methods agree on the sign. They span 0.05 eV, or 9% of their mean size.", "parts_in_r²SCAN_eV": {"initial_state": 0.58, "screening": 0.01}, "alignment_and_images_included_in_r²SCAN_eV": 0.31, "reference_sites_in_r²SCAN": [{"neighbours": "4 Cd at 2.84 Å", "Bader_charge_e": -0.6}]}], "structure_in_r²SCAN": {"shape": "A 4-fold site of Te is empty.", "largest_force_eV_per_Å": 0.03, "triplet_above_the_closed_shell_at_this_structure_and_k_point_eV": 1.64, "nearest_and_most_shifted_atoms": {"columns": "atom, x, y and z (Å from the defect's middle), Bader charge (e), and initial-state shift (eV; Cd 3d and Te 3d) from its own site in the perfect crystal, or for one of the defect's own atoms from its reference", "rows": ["Cd1 -2.054 -2.052 -2.054 +0.57 +0.87", "Cd2 2.054 -2.055 2.054 +0.57 +0.87", "Cd3 2.057 2.058 -2.059 +0.57 +0.87", "Cd4 -2.060 2.059 2.059 +0.57 +0.87", "Te5 0.047 -3.314 -3.315 -0.58 +0.58", "Te6 -3.315 -3.315 0.047 -0.58 +0.58", "Te7 3.316 0.047 3.316 -0.58 +0.58", "Te8 0.046 3.317 3.316 -0.58 +0.58", "Te9 -0.046 -3.316 3.317 -0.58 +0.58", "Te10 3.317 3.317 0.046 -0.58 +0.58", "Te11 3.317 -3.316 -0.047 -0.58 +0.58", "Te12 -3.316 0.048 -3.317 -0.58 +0.58", "Te13 -3.316 -0.047 3.317 -0.58 +0.58", "Te14 3.317 -0.046 -3.316 -0.58 +0.58", "Te15 -3.317 3.318 -0.046 -0.58 +0.58", "Te16 -0.047 3.318 -3.317 -0.58 +0.58"]}, "primitive_cell_Å": ["3.2787 -3.2787 0.0000", "-3.2787 0.0000 -3.2787", "3.2787 3.2787 0.0000"], "supercell_matrix": [[-3, -6, -3], [-3, 0, 3], [-3, 0, -3]], "nearest_image_Å": 19.7}, "run_times": ["r²SCAN relaxation in VASP, with core levels and a triplet's single point (215 atoms): 2,742 s on 16 vCPUs (AMD EPYC).", "r²SCAN relaxation of the perfect cell in VASP, with core levels (216 atoms): 1,719 s on 16 vCPUs (AMD EPYC).", "r²SCAN single point in VASP, and its Bader charges in critic2, 2 runs (215 to 216 atoms): 1,088 to 2,111 s each on 16 vCPUs (AMD EPYC).", "r²SCAN single points without a core hole and with each, in VASP, from a semilocal warm-up, 3 runs (215 to 216 atoms): 1,744 to 4,155 s each on 16 vCPUs (Intel Xeon).", "HSE06 single point without a core hole, in VASP, from a semilocal warm-up, 2 runs (215 to 216 atoms): 5,432 to 6,256 s each on 16 vCPUs (AMD EPYC, Intel Xeon).", "HSE06 single point with a core hole, in VASP, from a semilocal warm-up, 4 runs (215 to 216 atoms): 4,794 to 9,505 s each on 16 vCPUs (AMD EPYC, Intel Xeon).", "PBEsol single points without a core hole and with each, in VASP, from a semilocal warm-up, 3 runs (215 to 216 atoms): 1,318 to 3,120 s each on 16 vCPUs (AMD EPYC, Intel Xeon).", "PBEsol single point without a core hole, in VASP, from a semilocal warm-up (216 atoms): 646 s on 16 vCPUs (Intel Xeon)."]}